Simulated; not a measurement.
{"property": "capture of carriers at a defect's level", "host": "β-Ga₂O₃", "formula": "Ga2O3", "space_group": "C2/m", "defect": "S on a site of O next to S on a site of O", "symbol": "S_O–S_O", "level": "(+1/0)", "lies_on": "site 1 of O's 3 kinds (3 Ga at a mean 1.91 Å in the crystal) and site 1 of O's 3 kinds (3 Ga at a mean 1.91 Å in the crystal)", "method": "Every value is calculated by DFT, and not measured, in our plane-wave PAW DFT code. Each is under its method's name: the screened hybrid HSE06; DD-r²SCAN, which is r²SCAN with a share of 1/ε∞ = 0.265 of unscreened exact exchange; the middle-range hybrid HISS; or plain r²SCAN, whose gap is too narrow. The cell has 170 sites, on r²SCAN's lattice, with one mean-value k-point and smooth cutoffs centred on 510 eV (HSE06 and HISS) and 540 eV (DD-r²SCAN and r²SCAN). Each charge's start came from a search of many sites, shapes and spins in r²SCAN and HSE06, on an earlier build. HSE06 relaxed those starts. To find two states that a downhill path joins, one charge's structure is then given the other charge and relaxed. Each method relaxed both states at those spins, and followed each along the line through the minima, with closed shells kept unpolarised. Lower electronic states were searched for at both minima's structures, and not at the other points. The points take a looser SCF tolerance than the default, which moved a test's energy by under 0.2 meV. Where the carrier leaves its orbital on the defect, the difference of the two curves is extended as a straight line. Levels have Kumagai and Oba's correction (Phys. Rev. B 89, 195205), and count from that method's own band edges. The ions beyond the cell are added, as a second vibration that a point charge displaces, to the relaxation energies, Huang–Rhys factors, light, barriers and cross-sections. Cross-sections follow Alkauskas, Yan and Van de Walle (Phys. Rev. B 90, 075202), on each method's anharmonic curves. All take HSE06's electron–phonon coupling with the bands within 26 meV of the edge, uncorrected for the cell's charge, and a point charge's Sommerfeld factor at HSE06's harmonic mean mass. That analysis is by our own code. There is no spin–orbit coupling, dispersion term, vibrational entropy or narrowing of the gap by vibrations.", "lab_check": {"result": "This kind missed most of the marks that were set before it was compared with measurements. Only its levels passed. The figures are HSE06's, mostly for Si, Ge and GaN, and no gate oxide or silicon nitride was checked.", "levels": "Passed in HSE06 and DD-r²SCAN, and missed in the other two. 55 of 57 were found, and missed by 0.13 eV on average (10% of the gap), and by up to 0.67. DD-r²SCAN's missed by 0.13, HISS's by 0.18 and r²SCAN's by 0.28. Differences within a host missed by 0.14 eV, which is 90% of their mean size, though those over 0.2 eV had the right sign in 93% of pairs. The only three in oxides (Ga₂O₃ and ZnO) were all about 0.4 eV too shallow (34 to 71% of their depth). HSE06's gaps of GaN and AlN are 8% too narrow, and the other hybrids' 5 to 16% too wide. Oxides' gaps may be further off.", "relaxation_energies": "Missed. 20 were too large by 0.17 eV on average (53% of the measured mean), as an offset and not a factor, and the other hybrids' were larger still. In GaN about 0.07 eV of that comes from how the measured ones are defined. Changes within a host were good to 28%, and those over 0.1 eV had the right sign in 96% of pairs. Ten phonon energies were 37% too low, largely as they leave out the ions beyond the cell.", "light": "Missed. All 16 energies were too low, by 0.45 eV on average (17%; DD-r²SCAN's missed by 12% and HISS's by 11%) and by up to 1.3 in ZnO, though changes over 0.2 eV within a host all had the right sign. Ten widths in GaN were within 11% on average, but their order was unreliable.", "cross_sections": "Missed badly. 30 of 44 got a value. The 16 that release under three times their relaxation energy were off by a median factor of 10, and by up to 10⁵. The other 14 were off by a median factor of about 6,000, and by up to 10¹⁰ or more, nearly all too low, as were all 7 at attractive centres.", "barriers": "Missed. The cross-sections' own had a value for only 11, which missed by 0.02 eV on average, or as much as their size. Of the 16 classical barriers on the curves, 8 were under 0.1 eV, and the rest were 0.12 to 2.3 eV. So a high barrier or a small cross-section here doesn't show that the real capture is slow."}, "known_error": "A random sample, of 69 levels of 25 defects, was repeated in HSE06 in a cell about twice as large, at one k-point. In gaps over 2 eV the levels moved by 0.3% of the gap on average, the relaxation energies by 1.5% of their mean and the barriers by 5% of theirs. In narrower gaps those were 1.3%, 7% and 27%, the last mostly in a few cases. Cross-sections typically moved under twofold, but at worst by over 10⁵ (in Ge). By the later, fuller set of those repeats, about one in nine distances between the minima, and one in seven Huang–Rhys factors, moved by 10% or more. Searching 26 crossings in all coordinates changed their barriers by about 20% of their mean, and lowered 5 by over 0.1 eV. In a small cell, VASP's HSE06 repeated 172 sums of the two relaxation energies to 0.3% of their mean in the wider gaps, and to 0.5% in the narrower. In one more it ended in another electronic state, and was 55% higher. A barrier that rests on an extended curve is rough. Searching 61 defects again, with three times the random moves, found a lower state at 7 of their 183 stable charges (4%).", "definitions": "Q is the mass-weighted distance along the straight line from the higher charge's minimum (x = 0) to the lower's (x = 1). A charge's relaxation energy is its energy at the other's structure above its own minimum. Its phonon energy is from the cell's curvature along Q about that minimum, and its Huang–Rhys factor counts the phonons in its relaxation. A barrier on the curves is the least classical energy at which the two states meet, with the carrier at its band's edge. Tunnelling or a crossing off the line can make a real activation energy far lower, and a repulsive centre's field adds to it. Marcus's is (released − λ)²/4λ, for the mean relaxation energy λ, where the two are within twofold. A capture is inverted if it releases more than the final charge's relaxation energy. Light's energies are vertical ones, between the level and that band's edge. They're given where they lie in the gap and both charges keep the carrier on the defect, and don't show that it glows. A width is at half height, for a Gaussian. It takes one vibration along the line for all those in the cell, and so is narrower than they would give wherever soft and stiff ones both take part. A cross-section is for direct capture by many phonons alone, into one final structure, and is the coefficient over √(3kT/m), with the density-of-states mass. It leaves out capture through excited or hydrogen-like states, other vibrations, Auger capture and light, so a real one can be far larger. The carrier is taken to be in its band, though many oxides trap holes by themselves. A host's atom between the sites, with an empty site beside it, has sometimes just swung aside by about 1 Å, with its bonds whole. A small v is a vacancy.", "notes_with_values_in_HSE06_unless_they_name_another_method": ["In this host HSE06 traps a hole with no defect, about 0.24 eV from its band's edge. So a defect binds one only by as much as its level is deeper than that.", "Some of these results are doubtful; see the notes after them."], "band_gap_eV": {"HSE06": 4.21, "DD-r²SCAN": 5.54, "HISS": 5.39, "r²SCAN": 3.02}, "level_above_valence_band_eV": {"HSE06": 1.48, "DD-r²SCAN": 2.11, "HISS": 1.98, "r²SCAN": 0.75}, "distance_between_the_minima_u½Å": {"HSE06": 2.6, "DD-r²SCAN": 2.73, "HISS": 2.78, "r²SCAN": 2.26}, "longest_move_of_an_atom_Å": {"HSE06": 0.17, "DD-r²SCAN": 0.18, "HISS": 0.18, "r²SCAN": 0.15}, "part_of_each_relaxation_energy_from_ions_beyond_the_cell_eV": 0.3, "states": [{"charge": 1, "net_spin_μB": 1, "structure_in_HSE06": "One S lies 0.46 Å from a 3-fold site of O, with 4 Ga at 2.22 to 2.86 Å, 4 O at 2.80 to 2.86 Å and 1 S at 2.82 Å. One S lies 0.46 Å from a 3-fold site of O, with 4 Ga at 2.22 to 2.86 Å, 4 O at 2.80 to 2.86 Å and 1 S at 2.82 Å. Those two atoms are 2.82 Å apart.", "relaxation_energy_eV": {"HSE06": 0.87, "DD-r²SCAN": 0.95, "HISS": 0.98, "r²SCAN": 0.71}, "phonon_energy_meV": {"HSE06": 27, "DD-r²SCAN": 28, "HISS": 28, "r²SCAN": 27}, "Huang_Rhys_factor": {"HSE06": 25.0, "DD-r²SCAN": 27.0, "HISS": 28.0, "r²SCAN": 19.0}}, {"charge": 0, "net_spin_μB": 0, "structure_in_HSE06": "One S lies 0.42 Å from a 3-fold site of O, with 3 Ga at 2.18 to 2.32 Å and 1 O at 2.80 Å. One S lies 0.42 Å from a 3-fold site of O, with 3 Ga at 2.18 to 2.32 Å and 1 O at 2.80 Å. Those two atoms are 3.14 Å apart.", "relaxation_energy_eV": {"HSE06": 1.08, "DD-r²SCAN": 1.19, "HISS": 1.22, "r²SCAN": 0.9}, "phonon_energy_meV": {"HSE06": 31, "DD-r²SCAN": 32, "HISS": 32, "r²SCAN": 32}, "Huang_Rhys_factor": {"HSE06": 29.0, "DD-r²SCAN": 32.0, "HISS": 33.0, "r²SCAN": 23.0}}], "electron_capture": {"reaction": "S_O–S_O(+1) + e⁻ → S_O–S_O(0)", "centre": "attractive", "energy_released_eV": {"HSE06": 2.73, "DD-r²SCAN": 3.43, "HISS": 3.41, "r²SCAN": 2.27}, "Marcus's_barrier_eV": {"HSE06": 0.79, "DD-r²SCAN": 1.31, "HISS": 1.21, "r²SCAN": 0.67}, "emitted_light_eV": {"HSE06": 1.65, "DD-r²SCAN": 2.25, "HISS": 2.19, "r²SCAN": 1.37}, "its_width_at_0_K_eV": {"HSE06": 0.53, "DD-r²SCAN": 0.56, "HISS": 0.56, "r²SCAN": 0.5}, "absorbed_light_that_frees_the_carrier_eV": {"HSE06": 3.6, "DD-r²SCAN": 4.38, "HISS": 4.39, "r²SCAN": 2.98}, "doubts_on_the_cross_section": "The coupling along the line is very weak, as it is where symmetry forbids it, so other vibrations, or a band just past the edge, may carry the capture. An attractive centre often captures much faster through its hydrogen-like states.", "direct_multiphonon_cross_section_at_300_K_cm²": {"HSE06": 1.4e-23, "DD-r²SCAN": "under 1e-24", "HISS": "under 1e-24", "r²SCAN": 1.3e-22}, "in_HSE06": {"coupling_eV_per_u½Å": 0.0002, "coupling_taken_at": "S_O–S_O(0)", "Sommerfeld_factor_at_300_K": 7.7, "coefficient_at_300_K_cm³_per_s": 3e-16, "cross_section_cm²": {"150 K": "under 1e-24", "450 K": 1.3e-22}, "its_activation_energy_near_300_K_eV": 0.14}}, "hole_capture": {"reaction": "S_O–S_O(0) + h⁺ → S_O–S_O(+1)", "centre": "neutral", "energy_released_eV": {"HSE06": 1.48, "DD-r²SCAN": 2.11, "HISS": 1.98, "r²SCAN": 0.75}, "barrier_rests_on_an_extended_curve_in": "r²SCAN", "barrier_on_the_curves_eV": {"r²SCAN": 0.0}, "Marcus's_barrier_eV": {"HSE06": 0.06, "DD-r²SCAN": 0.25, "HISS": 0.17, "r²SCAN": 0.0}, "emitted_light_eV": {"HSE06": 0.61, "DD-r²SCAN": 1.16, "HISS": 1.0}, "its_width_at_0_K_eV": {"HSE06": 0.45, "DD-r²SCAN": 0.46, "HISS": 0.47}, "absorbed_light_that_frees_the_carrier_eV": {"HSE06": 2.56, "DD-r²SCAN": 3.3, "HISS": 3.2, "r²SCAN": 1.65}, "direct_multiphonon_cross_section_at_300_K_cm²": {"HSE06": 6.9e-18, "DD-r²SCAN": 7.6e-21, "HISS": 1e-19, "r²SCAN": 1.4e-16}, "its_range_among_the_hybrids_in_decades": 3.0, "in_HSE06": {"coupling_eV_per_u½Å": 0.0022, "coupling_taken_at": "S_O–S_O(+1)", "Sommerfeld_factor_at_300_K": 1.0, "coefficient_at_300_K_cm³_per_s": 4.2e-11, "cross_section_cm²": {"150 K": 5.6e-18, "450 K": 9.7e-18}, "its_activation_energy_near_300_K_eV": 0.02}}, "agreement_between_methods": {"the_level_lies": {"in the gap's lower half": "HSE06, DD-r²SCAN, HISS and r²SCAN"}, "the_lower_barrier_on_the_curves_is": {"the hole's": "HSE06, DD-r²SCAN, HISS and r²SCAN"}, "the_electron's_capture_is": {"inverted": "HSE06, DD-r²SCAN, HISS and r²SCAN"}, "the_hole's_capture_is": {"inverted": "HSE06, DD-r²SCAN, HISS and r²SCAN"}, "range_of_λ_among_the_hybrids_as_percent_of_its_mean": 12}, "atoms_in_HSE06": {"orbital_that_takes_the_carrier": "By Löwdin's projections at x = 0.5 and one k-point, which can make like atoms differ, it has 35% on S2 (mostly p) and 34% on S1 (mostly p), and 2% on the half of the atoms that is furthest from the defect.", "bonds_and_near_distances_that_change_most_Å_from_+1_to_0": ["S1–S2 2.82 → 3.14", "Ga5–S1 2.404 → 2.257", "Ga4–S2 2.397 → 2.252", "Ga3–O3 1.910 → 1.982", "O2–Ga3 1.909 → 1.976", "Ga3–S2 2.389 → 2.324", "Ga3–S1 2.383 → 2.319"], "columns": "atom | place at x = 0, in Å from the defect's middle | move to x = 1, in Å | moments at x = 0 and 1, in μB | Bader charges likewise", "nearest_atoms": ["S1 | 0.00 -1.41 0.00 | -0.02 -0.16 0.04 | 0.35 0.00 | -0.79 -1.01", "S2 | 0.00 1.41 0.00 | -0.02 0.15 0.04 | 0.35 0.00 | -0.79 -1.01", "Ga1 | -0.99 -1.52 -1.98 | 0.01 -0.01 0.06 | 0.01 0.00 | 1.86 1.84", "Ga2 | -0.99 1.52 -1.98 | 0.01 0.01 0.06 | 0.01 0.00 | 1.86 1.84", "Ga3 | -0.94 0.00 1.68 | 0.09 0.00 -0.14 | 0.03 0.00 | 1.89 1.88", "Ga4 | -0.82 3.16 1.41 | 0.01 0.03 -0.04 | 0.02 0.00 | 1.97 1.94", "Ga5 | -0.82 -3.17 1.43 | 0.01 -0.03 -0.04 | 0.02 0.00 | 1.97 1.94", "O1 | 2.03 -3.04 -1.12 | 0.07 -0.02 -0.01 | 0.03 0.00 | -1.33 -1.34", "O2 | -0.98 1.55 2.78 | 0.03 -0.02 -0.01 | 0.01 0.00 | -1.34 -1.35", "O3 | -0.98 -1.55 2.79 | 0.02 0.02 -0.01 | 0.01 0.00 | -1.34 -1.35"]}, "curves_in_HSE06": {"columns": "x | Q in u½Å | the cell's energy in eV above its own minimum, of S_O–S_O(+1) | of S_O–S_O(0). Brackets mark a point that the curve leaves out, as one charge's electrons are changing their state there or before it, and a dash one that wasn't obtained.", "points": ["-1.96 | -5.09 | 2.612 | (6.033)", "-1.47 | -3.81 | 1.415 | (4.706)", "-0.98 | -2.55 | 0.612 | 3.066", "-0.49 | -1.27 | 0.147 | 1.731", "0.00 | 0.00 | 0.000 | 0.785", "0.25 | 0.65 | 0.037 | 0.443", "0.50 | 1.30 | 0.146 | 0.197", "0.75 | 1.95 | 0.325 | 0.050", "1.00 | 2.60 | 0.572 | 0.000", "1.42 | 3.69 | 1.135 | 0.143", "1.86 | 4.83 | (1.915) | 0.607", "2.29 | 5.96 | (2.861) | 1.411", "2.74 | 7.12 | – | 2.616"]}, "host_crystal": {"primitive_cell_Å": ["0.0000 3.0398 0.0000", "-1.3888 0.0000 5.6410", "6.1283 -1.5199 0.0022"], "supercell_matrix": [[-2, -2, -1], [-4, 1, 0], [1, -1, -2]], "nearest_image_Å": 12.6, "means_over_directions_in_r²SCAN": {"optical_permittivity": 3.78, "static_permittivity": 11.0, "mean_longitudinal_optical_phonon_meV": 80}, "masses_of_one_band_and_valley_in_HSE06": {"electron": {"density_of_states": 0.27, "harmonic_mean": 0.27}, "hole": {"density_of_states": 3.7, "harmonic_mean": 3.6}}}, "notes_on_the_results": {"notes_with_values_in_HSE06_unless_they_name_another_method": ["This S_O–S_O(+1) lies 0.32 eV above the lowest that was found at that charge, and so is metastable. The level between the two charges' lowest states is at 1.79 eV from the valence band's edge.", "S_O–S_O(+1) is never the lowest charge (a negative U), by at least 0.32 eV: +2 and 0 are equal at 2.12 eV from the valence band's edge.", "In the search for starts this pair at 0 lay above its separated parts at every Fermi level, so there it isn't bound, and would last only while they can't move."]}, "run_times": ["HSE06 relaxation and search for lower electronic states in our DFT code, 4 runs (170 atoms): 24 to 29 s each on one H100.", "HSE06 in our DFT code: both charges' relaxations, the points of both curves, and the searches for lower electronic states (170 atoms): 204 s on one H100.", "HSE06 relaxation of the perfect supercell, and band edges in the primitive cell, in our DFT code (170 atoms): 19 s on one H200.", "HSE06 electron–phonon couplings with the band edges in our DFT code (170 atoms): 181 s on one H100.", "DD-r²SCAN in our DFT code: both charges' relaxations, the points of both curves, and the searches for lower electronic states (170 atoms): 269 s on one H100.", "DD-r²SCAN relaxation of the perfect supercell, and band edges in the primitive cell, in our DFT code (170 atoms): 17 s on one H200.", "HISS in our DFT code: both charges' relaxations, the points of both curves, and the searches for lower electronic states (170 atoms): 305 s on one H100.", "HISS relaxation of the perfect supercell, and band edges in the primitive cell, in our DFT code (170 atoms): 51 s on one H200.", "r²SCAN in our DFT code: both charges' relaxations, the points of both curves, and the searches for lower electronic states (170 atoms): 857 s on 32 vCPUs (Intel Xeon 6975P-C).", "r²SCAN relaxation of the perfect supercell, and band edges in the primitive cell, in our DFT code (170 atoms): 20 s on 32 vCPUs (AMD EPYC)."]}